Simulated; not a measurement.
{"material": "amorphous SiO₂/largely crystalline HfO₂ with an oxide layer of 75% Ba and 25% Ag", "family": "dipole layers between amorphous silica and largely crystalline hafnia", "design": {"dopant": "Ba", "codopant": "Ag", "share": 25}, "added_cations_1e14_per_cm2": {"Ag": 1.81, "Ba": 5.44}, "method": "Learned potentials made this structure. NEP89 quenched the two films, and PET-MAD relaxed them, and then, with every mass set to 25 u, melted the middle of the stack at 5000 K, held it at 3200 K for 4.5 ps, cooled it to 1400 K in 9 ps and then to 100 K, and relaxed it. r²SCAN at 500 eV (PAW, Γ point, dipole correction) then relaxed it for up to 12 steps, towards 0.12 eV/Å. Atoms tagged 0 stayed where the potentials put them, and those tagged 2 moved as one body. The undoped stacks' and crystalline oxides' values were calculated beforehand in the DFT code, with the same PAW files. A threshold shift is the vacuum step of a blank, which is the same stack with a layer of HfO₂, less this stack's.", "check_against_measurements": "This method missed its check: for six elements, differences between mean shifts were 0.32 V off, where 0.25 was allowed and predicting no change gives 0.44. That supports a large change's direction, and not its size. The other quantities are unchecked. No measured shift was compared for Ag. No measured shift was compared for Ba.", "limits": "There is no silicon channel, gate metal or fixed charge, and the layer was put at the interface by hand. The potentials have no explicit long-range electrostatics. PET-MAD's energies favour large dipoles more than r²SCAN's do, so it probably exaggerates differences between layers. The slab's free faces can set its gap. The melt's height is fixed by an assumed volume for each oxide, which the added thickness mostly repeats.", "note": "This is one small glass. Its step scatters from glass to glass by 0.6 to 1.2 V, depending on the layer, so only the mean of many is a prediction. A state's shares are as the DFT code divides it among the atoms, and another division would give other shares.", "zero_of_the_shifts": "The blank only adds HfO₂ to HfO₂, which should shift nothing, yet its vacuum step lies 0.26 ± 0.05 V from that of the stack with no layer, for an unknown cause. So the zero of these shifts is unsure by about that much, and those from the blank were mostly more negative than the measured ones.", "threshold_shift_of_all_cells_V": {"mean": -1.365, "standard_error": 0.095, "cells": 126, "mean_from_the_stack_with_no_layer": -1.102}, "r2SCAN": {"vacuum_step_hafnia_less_silica_eV": -1.366, "slab_gap_eV": 3.041, "highest_filled_state_shares": {"O": 0.35, "Si": 0.02, "Hf": 0.0, "Ba": 0.0, "Ag": 0.62}, "lowest_empty_state_shares": {"O": 0.55, "Si": 0.13, "Hf": 0.02, "Ba": 0.06, "Ag": 0.24}, "threshold_shift_V": 0.57, "largest_force_left_eV_per_angstrom": 0.036, "dopants": {"Ag": {"effective_coordination_number": 3.08, "oxygen_bond_angstrom": 2.325, "share_of_its_oxygens_on_Si": 1.0, "share_of_its_oxygens_on_Hf": 0.0}, "Ba": {"effective_coordination_number": 5.3, "oxygen_bond_angstrom": 2.694, "share_of_its_oxygens_on_Si": 0.59, "share_of_its_oxygens_on_Hf": 0.41}}, "Si_O_Si_bridges": 44, "oxygens_on_one_Si": 8, "O_O_bonds": 0}, "structure_from_the_learned_potentials": {"cell_angstrom": [10.5, 10.5, 29.0], "elements": "O Si O O Si O O O Si O O O Si Si O O Si O O Si Si Si O O O O O O O Si Si O O Si O Si Si O Si O O O O O O O Si O O Si O Si O Si O Si O O O Si O O O Si O O Si Si O O O O O O Hf O O Hf O Hf O Hf O O Hf O O O O O O Hf O O Hf Hf O O Hf O Hf O O O O O O Hf Hf Hf O Hf O Hf Hf O Hf O O O O Hf O O O Hf Hf O O Hf O O O Hf O O Hf O O O Hf O O O Ba O Ba Ag Ag O Ba Ba O O O Ba O O Ba", "tags": "111010011110011110000000011011011100110100001000111110100110100100001011222122221211212122112121111122112111112221121122112212211222121112221221111111111111111", "positions_angstrom": [[10.4, 8.14, 12.214], [9.362, 9.404, 11.816], [5.954, 6.168, 8.93], [5.727, 4.44, 7.161], [4.192, 7.177, 11.686], [9.86, 3.636, 5.761], [4.069, 10.345, 7.5], [7.639, 7.604, 10.294], [0.738, 1.189, 11.762], [7.031, 4.056, 9.678], [2.651, 7.384, 12.282], [3.89, 1.062, 5.157], [5.192, 7.603, 5.945], [4.902, 4.113, 12.62], [1.027, 4.577, 9.72], [3.23, 5.754, 8.907], [1.591, 5.884, 9.07], [2.062, 2.992, 5.51], [9.553, 6.292, 5.919], [6.739, 4.906, 8.318], [4.602, 10.347, 5.954], [10.162, 10.208, 6.387], [0.714, 2.523, 7.697], [4.682, 3.587, 5.073], [3.867, 2.398, 7.416], [7.87, 9.191, 12.541], [2.03, 0.416, 12.228], [0.279, 1.008, 5.59], [8.97, 2.398, 9.028], [8.381, 8.525, 9.249], [3.622, 2.554, 5.796], [1.272, 7.176, 10.125], [6.342, 4.269, 13.304], [6.229, 9.558, 12.601], [6.201, 0.14, 6.122], [4.479, 6.776, 8.789], [1.092, 7.065, 11.739], [0.493, 1.298, 10.157], [4.22, 1.172, 8.442], [3.186, 1.041, 9.633], [7.399, 4.626, 5.185], [4.439, 8.884, 5.247], [8.222, 4.952, 7.632], [5.248, 6.187, 5.15], [5.649, 1.507, 9.208], [1.017, 6.368, 7.626], [5.783, 4.693, 5.568], [9.318, 7.638, 8.255], [9.692, 4.143, 13.872], [10.343, 4.124, 12.422], [5.691, 0.107, 11.466], [5.864, 1.608, 10.819], [9.916, 0.344, 12.387], [8.778, 4.847, 6.085], [5.333, 8.1, 12.495], [7.301, 9.563, 6.624], [8.658, 9.953, 5.846], [0.733, 2.742, 12.33], [0.596, 5.601, 12.261], [10.303, 7.266, 7.01], [7.427, 1.995, 11.138], [10.142, 0.188, 7.941], [4.367, 7.405, 7.315], [8.222, 3.112, 10.253], [7.586, 9.566, 8.227], [0.325, 8.695, 6.356], [10.347, 1.604, 8.708], [0.586, 2.57, 6.082], [9.142, 4.011, 11.265], [6.732, 8.081, 6.222], [9.291, 9.531, 10.22], [4.635, 5.605, 11.832], [8.73, 9.426, 21.913], [5.23, 6.704, 22.112], [1.731, 8.178, 23.498], [6.945, 8.139, 19.792], [3.472, 1.782, 23.922], [10.477, 0.341, 22.392], [5.224, 4.174, 21.915], [10.477, 5.59, 22.398], [10.481, 0.024, 20.154], [5.232, 8.177, 23.502], [3.436, 5.379, 20.226], [5.301, 5.385, 18.298], [6.978, 0.34, 22.399], [1.599, 7.724, 18.255], [6.976, 1.779, 23.927], [6.971, 2.144, 16.619], [10.48, 9.473, 23.865], [1.728, 6.703, 22.11], [8.727, 5.307, 18.277], [8.555, 4.051, 19.792], [1.727, 1.454, 22.106], [10.466, 1.747, 16.263], [8.724, 2.926, 23.503], [1.742, 9.186, 19.78], [3.412, 0.134, 20.229], [6.818, 6.65, 16.293], [7.152, 1.318, 18.36], [5.115, 7.986, 18.07], [1.725, 2.926, 23.499], [6.984, 9.473, 23.875], [3.489, 8.12, 19.937], [6.727, 2.936, 19.522], [3.48, 7.034, 23.922], [5.221, 0.36, 18.289], [3.738, 2.942, 19.451], [5.243, 4.218, 19.869], [10.474, 1.09, 18.086], [3.437, 6.65, 18.314], [10.477, 1.779, 23.923], [3.478, 5.59, 22.397], [8.729, 6.704, 22.111], [3.311, 1.303, 18.293], [1.882, 4.016, 19.793], [8.727, 1.457, 22.109], [10.459, 6.614, 18.756], [10.469, 7.942, 20.223], [3.482, 9.476, 23.873], [10.482, 7.031, 23.926], [9.099, 2.378, 18.903], [8.724, 9.21, 19.764], [5.236, 9.424, 21.917], [5.228, 1.453, 22.113], [6.997, 5.386, 20.294], [8.731, 8.177, 23.499], [6.977, 5.589, 22.4], [10.475, 5.04, 20.237], [1.398, 2.42, 18.742], [3.477, 0.34, 22.396], [6.968, 4.222, 23.876], [1.734, 9.425, 21.912], [3.4, 2.095, 16.496], [5.224, 2.928, 23.501], [7.046, 0.118, 20.242], [1.783, 10.43, 18.103], [5.197, 9.293, 19.719], [8.719, 4.176, 21.918], [6.982, 7.03, 23.927], [1.725, 4.175, 21.916], [7.05, 6.725, 18.218], [10.47, 4.222, 23.872], [3.473, 4.225, 23.873], [5.898, 10.179, 14.024], [1.537, 3.88, 15.861], [8.675, 10.455, 18.087], [5.018, 8.162, 15.584], [2.35, 9.556, 10.163], [2.514, 3.082, 9.91], [4.269, 7.713, 10.138], [7.724, 6.213, 12.331], [8.513, 1.858, 14.612], [3.769, 3.793, 13.714], [4.929, 2.752, 11.583], [1.623, 5.204, 18.23], [5.498, 4.279, 15.912], [3.51, 6.269, 16.403], [8.906, 7.797, 18.202], [3.686, 1.223, 13.919]]}, "structure_after_r2SCAN": {"cell_angstrom": [10.5, 10.5, 29.0], "elements": "O Si O O Si O O O Si O O O Si Si O O Si O O Si Si Si O O O O O O O Si Si O O Si O Si Si O Si O O O O O O O Si O O Si O Si O Si O Si O O O Si O O O Si O O Si Si O O O O O O Hf O O Hf O Hf O Hf O O Hf O O O O O O Hf O O Hf Hf O O Hf O Hf O O O O O O Hf Hf Hf O Hf O Hf Hf O Hf O O O O Hf O O O Hf Hf O O Hf O O O Hf O O Hf O O O Hf O O O Ba O Ba Ag Ag O Ba Ba O O O Ba O O Ba", "tags": "111010011110011110000000011011011100110100001000111110100110100100001011222122221211212122112121111122112111112221121122112212211222121112221221111111111111111", "positions_angstrom": [[10.438, 8.203, 12.205], [9.35, 9.431, 11.804], [5.959, 6.175, 8.931], [5.727, 4.44, 7.161], [4.208, 7.218, 11.597], [9.86, 3.636, 5.761], [4.069, 10.345, 7.5], [7.651, 7.609, 10.303], [0.673, 1.26, 11.792], [6.96, 3.997, 9.63], [2.685, 7.415, 12.256], [3.89, 1.062, 5.157], [5.192, 7.603, 5.945], [4.851, 4.132, 12.414], [1.027, 4.599, 9.73], [3.232, 5.758, 8.922], [1.595, 5.901, 9.071], [2.062, 2.992, 5.51], [9.553, 6.292, 5.919], [6.739, 4.906, 8.318], [4.602, 10.347, 5.954], [10.162, 10.208, 6.387], [0.714, 2.523, 7.697], [4.682, 3.587, 5.073], [3.867, 2.398, 7.416], [7.857, 9.222, 12.527], [1.984, 0.526, 12.272], [0.279, 1.008, 5.59], [8.94, 2.368, 8.964], [8.383, 8.526, 9.249], [3.622, 2.554, 5.796], [1.29, 7.217, 10.101], [6.243, 4.209, 13.214], [6.22, 9.587, 12.546], [6.201, 0.14, 6.122], [4.479, 6.776, 8.789], [1.105, 7.117, 11.71], [0.482, 1.359, 10.172], [4.22, 1.172, 8.442], [3.227, 1.056, 9.668], [7.399, 4.626, 5.185], [4.439, 8.884, 5.247], [8.222, 4.952, 7.632], [5.248, 6.187, 5.15], [5.689, 1.485, 9.123], [1.017, 6.368, 7.626], [5.783, 4.693, 5.568], [9.318, 7.638, 8.255], [9.43, 4.389, 13.631], [10.252, 4.23, 12.27], [5.739, 0.095, 11.357], [5.883, 1.595, 10.727], [9.864, 0.386, 12.361], [8.778, 4.847, 6.085], [5.324, 8.137, 12.422], [7.301, 9.563, 6.624], [8.658, 9.953, 5.846], [0.585, 2.815, 12.363], [0.623, 5.648, 12.21], [10.303, 7.266, 7.01], [7.439, 2.007, 11.106], [10.142, 0.188, 7.941], [4.367, 7.405, 7.315], [8.2, 3.114, 10.169], [7.586, 9.566, 8.227], [0.325, 8.695, 6.356], [10.347, 1.604, 8.708], [0.586, 2.57, 6.082], [9.124, 4.09, 11.076], [6.732, 8.081, 6.222], [9.294, 9.539, 10.208], [4.694, 5.662, 11.68], [7.922, 9.714, 21.465], [4.423, 6.991, 21.664], [0.924, 8.465, 23.05], [6.135, 8.447, 19.352], [2.665, 2.069, 23.474], [9.67, 0.628, 21.944], [4.416, 4.461, 21.467], [9.67, 5.877, 21.951], [9.683, 0.315, 19.726], [4.425, 8.464, 23.054], [2.63, 5.694, 19.78], [4.487, 5.74, 17.891], [6.171, 0.627, 21.951], [0.79, 8.031, 17.8], [6.169, 2.066, 23.479], [6.195, 2.258, 16.078], [9.673, 9.76, 23.417], [0.921, 6.99, 21.662], [7.9, 5.592, 17.808], [7.743, 4.351, 19.324], [0.92, 1.741, 21.658], [9.76, 2.064, 15.886], [7.917, 3.213, 23.055], [0.934, 9.476, 19.333], [2.613, 0.424, 19.8], [6.052, 6.914, 15.85], [6.369, 1.58, 17.876], [4.314, 8.311, 17.588], [0.917, 3.213, 23.051], [6.176, 9.76, 23.427], [2.691, 8.421, 19.48], [5.888, 3.304, 18.859], [2.672, 7.321, 23.474], [4.422, 0.663, 17.87], [2.926, 3.252, 19.089], [4.437, 4.531, 19.432], [9.693, 1.394, 17.674], [2.638, 6.951, 17.874], [9.669, 2.066, 23.475], [2.671, 5.878, 21.949], [7.922, 6.991, 21.663], [2.519, 1.611, 17.946], [1.077, 4.33, 19.365], [7.92, 1.744, 21.662], [9.657, 6.912, 18.3], [9.67, 8.231, 19.771], [2.675, 9.763, 23.425], [9.674, 7.318, 23.478], [8.275, 2.659, 18.474], [7.929, 9.51, 19.32], [4.428, 9.711, 21.469], [4.421, 1.74, 21.665], [6.195, 5.671, 19.856], [7.924, 8.464, 23.052], [6.17, 5.876, 21.952], [9.654, 5.345, 19.781], [0.612, 2.714, 18.357], [2.67, 0.627, 21.948], [6.16, 4.509, 23.428], [0.927, 9.712, 21.464], [2.762, 2.431, 16.184], [4.417, 3.215, 23.053], [6.253, 0.426, 19.786], [0.996, 10.736, 17.681], [4.399, 9.595, 19.261], [7.911, 4.463, 21.47], [6.174, 7.317, 23.479], [0.917, 4.462, 21.468], [6.24, 7.051, 17.776], [9.662, 4.509, 23.424], [2.666, 4.512, 23.425], [5.806, 10.248, 13.924], [0.923, 4.173, 15.481], [7.915, 10.734, 17.645], [4.185, 8.336, 15.066], [2.32, 9.62, 10.202], [2.536, 3.112, 9.98], [4.255, 7.784, 10.073], [7.643, 6.251, 12.417], [7.936, 2.065, 14.168], [3.611, 3.904, 13.395], [4.935, 2.751, 11.439], [0.825, 5.51, 17.804], [4.922, 4.489, 15.649], [2.701, 6.506, 15.978], [8.099, 8.092, 17.767], [3.642, 1.409, 13.943]]}, "run_times": ["melt and quench of 2 cells with the learned potential PET-MAD, 64 runs (159 atoms): 2,078 to 5,082 s each on 4 vCPUs (AMD EPYC, Intel Xeon).", "r²SCAN relaxation, 126 runs (159 atoms): 127 to 819 s each on 16 vCPUs (AMD EPYC, Intel Xeon).", "HSE06 single point, 4 runs (159 atoms): 568 to 1,014 s each on 16 vCPUs (AMD EPYC, Intel Xeon)."]}